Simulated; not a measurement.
{"formula": "Ba5IrBr5", "space_group": "C2/m", "property": "electric field gradients and quadrupole couplings", "method": {"name": "r²SCAN+rVV10", "program": "dft", "known_error": "These runs use the DFT code's usual PAW data, as the ground state did."}, "notes": ["The gradients are for atoms at rest. Vzz is the tensor's principal value of largest size. A coupling is the size of eQVzz/h, for the isotope's tabulated quadrupole moment Q (Stone, IAEA, INDC(NDS)-0833, 2021). A site's number counts its element's sites in the structure's order.", "Spin–orbit coupling is left out, which can move the gradients at and beside Ir. In our tests it moved some heavy elements' by next to nothing, and Bi's in Bi₂Se₃ by over half.", "The gradients are those of the magnetic state, whose order, uneven filling of the orbitals or slight distortion can give a site a gradient or an asymmetry that the structure's symmetry forbids. Where it makes a site's atoms differ, the largest is given. An NQR line leaves out the hyperfine field of that order, which would split it.", "The remaining notes are on the crystal's structure and ground state.", "r²SCAN+rVV10 can choose the wrong magnetic order, or give one to a crystal that really has none."], "caution": "The crystal's structure or ground state is in some doubt; see the notes after the results.", "structure": {"cell": {"a": 15.113, "b": 6.557, "c": 9.282, "beta": 107.27}, "sites": [["Ba", "2a", 0, 0, 0], ["Ba", "4i", 0.3481, 0, 0.6883], ["Ba", "4i", 0.3629, 0, 0.1515], ["Ir", "2b", 0, 0.5, 0], ["Br", "2d", 0, 0.5, 0.5], ["Br", "4i", 0.177, 0, 0.844], ["Br", "4i", 0.1914, 0, 0.3331]], "relaxed_in": "r²SCAN+rVV10", "starting_structure": "a calculated one from the Alexandria database"}, "values": {"sites": {"Ba1": {"Vzz_1e21_V_per_m2": -18.8, "asymmetry": 0.25, "isotope": "137Ba", "quadrupole_coupling_size_MHz": 107, "highest_NQR_line_MHz": 54.3}, "Ba2": {"Vzz_1e21_V_per_m2": -6.52, "asymmetry": 0.39, "isotope": "137Ba", "quadrupole_coupling_size_MHz": 37.2, "highest_NQR_line_MHz": 19.1}, "Ba3": {"Vzz_1e21_V_per_m2": 0.97, "asymmetry": 0.73, "isotope": "137Ba", "quadrupole_coupling_size_MHz": 5.53, "highest_NQR_line_MHz": 3.0}, "Ir": {"Vzz_1e21_V_per_m2": 44.4, "asymmetry": 0.18, "Vzz_axis": "towards a neighbouring Ba", "isotope": "191Ir", "quadrupole_coupling_size_MHz": 876, "highest_NQR_line_MHz": 440}, "Br1": {"Vzz_1e21_V_per_m2": -4.05, "asymmetry": 0.32, "isotope": "79Br", "quadrupole_coupling_size_MHz": 30.2, "highest_NQR_line_MHz": 15.4}, "Br2": {"Vzz_1e21_V_per_m2": -1.87, "asymmetry": 0.72, "isotope": "79Br", "quadrupole_coupling_size_MHz": 14.0, "highest_NQR_line_MHz": 7.56}, "Br3": {"Vzz_1e21_V_per_m2": -1.76, "asymmetry": 0.7, "isotope": "79Br", "quadrupole_coupling_size_MHz": 13.1, "highest_NQR_line_MHz": 7.07}}}, "ground_state": {"method": "r²SCAN+rVV10", "program": "dft", "energy_above_hull_meV_per_atom": 37, "magnetic_order": "antiferromagnetic"}, "notes_on_the_results": {"notes": ["By Löwdin's projections in the DFT code, Ir's d orbitals hold 8.22 electrons, and dxy + dx²−y² − (dxz + dyz)/2 − dz² is +0.06, with z along the axis of Vzz. These counts move charge from anions to cations, so they compare only between sites with like neighbours, and to about 0.03 electron. A positive imbalance makes Vzz more positive, but uneven p orbitals, which aren't counted, often outweigh it.", "The gradient at Ir is less sure than the known error says.", "The remaining notes are on the crystal's structure and ground state.", "In its magnetic order, a distortion shifts atoms by up to 0.01 Å, which is averaged out in the structure that is given.", "In r²SCAN+rVV10, a gap as narrow as this crystal's is often half the real one, or less."]}, "run_times": {"this_property": ["r²SCAN+rVV10 single point with electric field gradients (22 atoms, 60 k-points, spin-polarised): 43 s on 16 vCPUs (Intel Xeon).", "r²SCAN+rVV10 single point (22 atoms, 60 k-points, spin-polarised): 7.3 min on 16 vCPUs (Intel Xeon).", "Together these used 2.1 vCPU-hours."]}}